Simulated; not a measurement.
{"formula": "Fr3(B12H12)Cl", "space_group": "R-3m", "property": "band gap", "method": {"name": "HSE06, without phonons or spin–orbit coupling, but for the values that name the coupling", "program": "dft"}, "notes": ["The change that spin–orbit coupling makes to the gap is from HSE06 made self-consistent with it.", "Coordinates of k are in the reciprocal axes of the conventional cell.", "The remaining notes are on the crystal's structure and ground state.", "Nearly all the compounds of Fr from which the hull is built are copies of like elements' compounds, so a missing competing phase is likelier than usual."], "values": {"band_gap_eV": 6.01, "gap_type": "direct", "valence_top_at": "Γ", "conduction_bottom_at": "Γ", "least_direct_gap_eV": 6.01, "band_gap_with_spin_orbit_eV": 5.96, "least_direct_gap_with_spin_orbit_eV": 5.96}, "structure": {"cell": {"a": 10.53, "c": 12.008}, "sites": [["Fr", "9d", 0.5, 0, 0.5], ["B", "18h", 0.0562, 0.9438, 0.3882], ["B", "18h", 0.0909, 0.9091, 0.5265], ["H", "18h", 0.0965, 0.9035, 0.3097], ["H", "18h", 0.1554, 0.8446, 0.5462], ["Cl", "3a", 0, 0, 0]], "relaxed_in": "r²SCAN", "starting_structure": "a guess, made by putting other elements into another crystal's structure, with its cell estimated from like compounds, by learned potentials and a fit to DFT's volumes"}, "ground_state": {"method": "r²SCAN", "program": "dft", "energy_above_hull_meV_per_atom": 0, "band_gap_eV": 5.28, "band_gap_with_spin_orbit_eV": 5.25, "magnetic_order": "none"}, "notes_on_the_results": {"notes": ["The valence bands are as high at the zone-boundary point k = (0.5, 0, 0.5), to within 0.01 eV."], "on_the_method": {"known_error": "In our tests on 19 halides to which it gave over 6 eV, HSE06 was 2 eV narrower than the measured gap on average."}}, "run_times": {"this_property": ["HSE06 single point with band energies, 2 runs (28 atoms, 3×3×3 k-mesh): 20 s (bands at 1 k-point) and 33 s (bands at 4 k-points) on 16 vCPUs (Intel Xeon).", "HSE06+SOC single point with band energies (28 atoms, 3×3×3 k-mesh, bands at 1 k-point): 17 min on 32 vCPUs (AMD EPYC).", "Together these used 9.6 vCPU-hours."]}}